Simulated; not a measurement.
{"series": "Loss of F from MH2F2 as a radical, in the gas", "what_changes": "the central atom, M", "about": "These values are gathered from the members' own records, and the series may have further members that aren't given here. A pair of members is compared in the methods that have both. The methods disagree on it if two put it in opposite orders, each by more than any stated margin, and it's otherwise too close to tell if one is within that margin. Signs are counted likewise. A percentage is null where the mean size is within the margin. Agreement between methods doesn't show that they're right.", "quantities": [{"quantity": "the reaction's enthalpy at 298 K, in kJ/mol", "methods_and_checks": ["Single points, in Gaussian bases, on PBE0-D3(BJ) structures, with shared vibrational and spin–orbit terms. CCSD(T) is in a triple-zeta basis, with MP2's correction to quadruple zeta. A member may never have been made. The check that follows covers only the members that are marked as within it. On 36 measured main-group bond enthalpies (nearly all to H, halogens or alkyls, and none of them to Ga or In), ωB97M-V is off by a mean of 10 kJ/mol (3.1%), and passes the marks that were set beforehand."], "members": [{"member": "CH2F2", "note": "It's within the check.", "ωB97M-V": 497.1, "PBE0-D3(BJ)": 485.0, "r²SCAN-D4": 481.0, "ωB97M(2)": 496.0, "CCSD(T)": 494.5}, {"member": "SiH2F2", "note": "It's within the check.", "ωB97M-V": 663.0, "PBE0-D3(BJ)": 636.0, "r²SCAN-D4": 645.6, "ωB97M(2)": 660.8, "CCSD(T)": 665.2}, {"member": "GeH2F2", "note": "It's within the check.", "ωB97M-V": 534.5, "PBE0-D3(BJ)": 523.4, "r²SCAN-D4": 531.2, "ωB97M(2)": 541.0, "CCSD(T)": 542.1}, {"member": "SnH2F2", "note": "It's within the check.", "ωB97M-V": 492.1, "PBE0-D3(BJ)": 478.9, "r²SCAN-D4": 487.9, "ωB97M(2)": 495.0, "CCSD(T)": 494.0}], "agreement": {"margin": 4.0, "all methods": {"on_each_member's_sign": {"agree": 4, "disagree": 0}, "on_each_pair's_order": {"agree": 5, "disagree": 1}}, "PBE0-D3(BJ) against ωB97M-V": {"on_each_member's_sign": {"agree": 4, "disagree": 0}, "on_each_pair's_order": {"agree": 6, "disagree": 0}, "mean_difference": -15.9, "mean_absolute_difference_as_percent_of_the_mean_size": 2.9, "mean_absolute_difference_in_changes_between_members_as_percent_of_their_mean_size": 8.9}, "r²SCAN-D4 against ωB97M-V": {"on_each_member's_sign": {"agree": 4, "disagree": 0}, "on_each_pair's_order": {"agree": 5, "disagree": 1}, "mean_difference": -10.2, "mean_absolute_difference_as_percent_of_the_mean_size": 1.9, "mean_absolute_difference_in_changes_between_members_as_percent_of_their_mean_size": 9.9}, "ωB97M(2) against ωB97M-V": {"on_each_member's_sign": {"agree": 4, "disagree": 0}, "on_each_pair's_order": {"agree": 5, "disagree": 0, "too_close_to_tell": 1}, "mean_difference": 1.52, "mean_absolute_difference_as_percent_of_the_mean_size": 0.6, "mean_absolute_difference_in_changes_between_members_as_percent_of_their_mean_size": 5.5}, "CCSD(T) against ωB97M-V": {"on_each_member's_sign": {"agree": 4, "disagree": 0}, "on_each_pair's_order": {"agree": 5, "disagree": 0, "too_close_to_tell": 1}, "mean_difference": 2.28, "mean_absolute_difference_as_percent_of_the_mean_size": 0.7, "mean_absolute_difference_in_changes_between_members_as_percent_of_their_mean_size": 5.6}}}, {"quantity": "the length of the bond that breaks, in Å", "methods_and_checks": ["Relaxed in PBE0-D3(BJ), in the DFT code. On 33 measured gas-phase bond lengths, PBE0-D3(BJ) is off by a mean of 0.009 Å (0.5%), and passes the marks that were set beforehand."], "members": [{"member": "CH2F2", "PBE0-D3(BJ)": 1.352}, {"member": "SiH2F2", "PBE0-D3(BJ)": 1.586}, {"member": "GeH2F2", "PBE0-D3(BJ)": 1.72}, {"member": "SnH2F2", "PBE0-D3(BJ)": 1.911}]}]}